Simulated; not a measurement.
{"formula": "MgMoO4", "space_group": "C2/m", "property": "relaxed structure and ground state", "method": {"name": "r²SCAN+D4", "program": "dft", "in_general": "The crystal is relaxed with density functional theory in a plane-wave PAW code, using r²SCAN+D4, with spin. That is r²SCAN, a meta-GGA functional, with the D4 correction for dispersion forces. DFT starts from a learned potential's guess (PET-MAD or PET-OMat) where that lies near the starting structure, and from the starting structure too where the guess goes far. A few collinear magnetic orders are tried wherever a moment survives, and the relaxation keeps the starting symmetry unless such an order lowers it. All this is at 0 K, for perfectly ordered crystals, without zero-point energy, spin–orbit coupling or a Hubbard U. D4 adds an attraction between pairs of atoms, whose strength goes by their elements, their numbers of neighbours and their estimated charges, and a term for triples. For many elements the pairs' strength can change abruptly with the number of neighbours, which put steps of up to 40 meV per atom in the energies of their measured crystals as we scaled the cells. Such steps turned up with Be, Na, Mg, K, Ca, Cr, Mn, Fe, Co, Ni, Rb, Sr, Tc, Ru, Pd, In, Sn, Cs, Ba, Eu, Re, Os, Tl and Pb, though seldom with some of them. Smaller ones, of up to about 7 meV per atom, also turned up with some of the other elements, most often Mo and W."}, "notes": ["The dispersion term of r²SCAN+D4 can change abruptly with an atom's number of neighbours. As we scaled measured crystals' cells, this put steps of up to 29 meV per atom in the energies of some with Mg. We didn't check this crystal or its elements' references for such a step. One could make its cell and energy wrong."], "structure": {"cell": {"a": 10.26, "b": 9.243, "c": 7.027, "beta": 107.27}, "sites": [["Mg", "4g", 0, 0.179, 0], ["Mg", "4i", 0.2009, 0, 0.3575], ["Mo", "4h", 0, 0.2493, 0.5], ["Mo", "4i", 0.2695, 0, 0.9049], ["O", "4i", 0.1405, 0, 0.0393], ["O", "4i", 0.1988, 0, 0.6445], ["O", "8j", 0.0417, 0.1526, 0.3032], ["O", "8j", 0.1344, 0.3437, 0.028], ["O", "8j", 0.1423, 0.3554, 0.6091]], "relaxed_in": "r²SCAN+D4", "starting_structure": "a measured one from the Crystallography Open Database", "before_relaxation": {"space_group": "C2/m", "cell": {"a": 10.157, "b": 9.246, "c": 7.03, "beta": 105.9}, "sites": [["Mg", "4g", 0, 0.1766, 0], ["Mg", "4i", 0.1986, 0, 0.3593], ["Mo", "4h", 0, 0.2534, 0.5], ["Mo", "4i", 0.2712, 0, 0.9047], ["O", "4i", 0.1393, 0, 0.0383], ["O", "4i", 0.2003, 0, 0.6318], ["O", "8j", 0.0387, 0.1513, 0.3036], ["O", "8j", 0.1309, 0.3482, 0.0225], ["O", "8j", 0.1342, 0.3573, 0.6113]]}}, "values": {"volume_Å3_per_atom": 13.26, "density_g_per_cm3": 3.85, "formation_energy_eV_per_atom": -2.526, "band_gap_eV": 4.11, "least_direct_gap_eV": 4.14, "magnetic_order": "none"}, "measured": ["Measured at 293 K: a = 10.157 Å, b = 9.246 Å, c = 7.030 Å and β = 105.90° (Gemmi et al., Journal of Applied Crystallography, 2015; COD 2300504). The relaxed volume is 0.2% larger. In the measured cell, the relaxed fractional coordinates put every atom within 0.10 Å of its measured place."], "notes_on_the_results": {"notes": ["Relaxed MgMoO₄: space group C2/m, 24 atoms in the primitive cell, 13.26 Å³ per atom, 3.85 g/cm³", "Neighbours: Mg1 and Mg2 have 6 O at 2.02 to 2.16 Å [MgO₆ octahedron, angles 80 to 99°]. Mo1 and Mo2 have 4 O at 1.73 to 1.84 Å [MoO₄ tetrahedron, angles 105 to 121°]. O1 has 1 Mo at 1.84 Å and 3 Mg (1 at 2.14 and 2 at 2.16 Å). O2, O4 and O5 have 1 Mo at 1.73 to 1.76 Å and 1 Mg at 2.02 to 2.05 Å. O3 has 1 Mo at 1.80 Å and 2 Mg at 2.06 and 2.11 Å. The shortest Mg–Mg distance is 3.20 Å and Mg–Mo 3.43 Å.", "Formation energy: −2.526 eV per atom, from hcp Mg (space group P6_3/mmc), bcc Mo (space group Im-3m) and O₂ molecules.", "Magnetism: no moments survive from a start with parallel spins.", "Band gap (r²SCAN+D4): 4.11 eV, indirect, from the zone-boundary point k = (1, 0, 0) to Γ. The least direct gap is 4.14 eV, at Γ. Here k is in the reciprocal axes of the conventional cell."]}, "run_times": {"this_calculation": ["r²SCAN+D4 single point, 2 runs (24 atoms): 6 s (36 k-points, spin-polarised) and 7 s (147 k-points) on 16 vCPUs (AMD EPYC).", "r²SCAN+D4 relaxation (24 atoms, 36 k-points, 7 steps): 8 s on 16 vCPUs (AMD EPYC).", "r²SCAN+D4 single point with band energies, 4 runs (24 atoms, 36 k-points): from 5 s to 12 s (both of those: bands at 17 k-points) on 16 vCPUs (AMD EPYC), summing to 33 s.", "Together these used 14 vCPU-minutes."]}}